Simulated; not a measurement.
{"formula": "InSnP14", "space_group": "Pnma", "property": "band gap", "method": {"name": "HSE06, without phonons or spin–orbit coupling", "program": "dft", "known_error": "In our tests HSE06 closed several narrow gaps, of up to 0.3 eV, and an optical one of 0.75 eV. A zero can also be false where the real crystal has a lower symmetry."}, "structure": {"cell": {"a": 13.204, "b": 9.806, "c": 11.081}, "sites": [["In", "4c", 0.1816, 0.25, 0.0065], ["Sn", "4c", 0.3368, 0.25, 0.4136], ["P", "4c", 0.0288, 0.25, 0.162], ["P", "4c", 0.0897, 0.25, 0.6098], ["P", "4c", 0.33, 0.25, 0.1651], ["P", "4c", 0.4492, 0.25, 0.7779], ["P", "8d", 0.0288, 0.5772, 0.1501], ["P", "8d", 0.0619, 0.0807, 0.2892], ["P", "8d", 0.0791, 0.5785, 0.5926], ["P", "8d", 0.135, 0.0433, 0.8674], ["P", "8d", 0.1799, 0.0761, 0.6787]], "relaxed_in": "r²SCAN", "starting_structure": "a guess, made by putting other elements into another crystal's structure, and relaxing or resizing it with learned potentials"}, "values": {"band_gap_eV": 0.0, "band_gap_with_spin_orbit_eV": null}, "ground_state": {"method": "r²SCAN", "program": "dft", "energy_above_hull_meV_per_atom": 50, "band_gap_eV": 0.0, "band_gap_with_spin_orbit_eV": 0.0, "magnetic_order": "none"}, "notes_on_the_results": {"notes": ["HSE06 with spin–orbit coupling wasn't run, since it would probably need more memory than a run is given here.", "The remaining notes are on the crystal's structure and ground state.", "The ground state's Fermi level lies about 0.4 eV above a gap of about 1.3 eV, with 4 electrons between them for every 64 atoms."]}, "run_times": {"this_property": ["HSE06 single point with band energies (64 atoms, 4 k-points, bands at 12 k-points): 1.8 min on 32 vCPUs (AMD EPYC)."]}}